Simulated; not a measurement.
{"formula": "Nb4AuC2Sb", "space_group": "P-6m2", "property": "relaxed structure and formation energy", "method": {"name": "r²SCAN", "program": "dft", "known_error": "On alloys and other crystals with few anions or none in our tests, it missed measured formation enthalpies by 0.05 eV per atom and volumes by 1.5% on average. Its competing phases and elements may have used any of our builds. Put on one zero, their energies agreed within 0.13 meV per atom in nine of ten, but about one magnetic run in fifty ended in another state."}, "notes": ["A learned potential took the relaxation's first steps, and DFT finished it. No distortion of lower symmetry was looked for, except any that an order of spins or orbitals brings, so the crystal may be unstable against one.", "The values with spin–orbit coupling rest on a further run, with no atom moved. All the others leave it out.", "The hull is built from a list of measured and predicted phases of these elements, in the same method. Most of those were relaxed by a learned potential and then loosely by DFT, which in a few left the potential's cell as it was.", "In our tests the cohesive energies of 22 transition metals missed by 0.4 eV per atom on average, and a compound carries its elements' errors in proportion.", "The states at the Fermi level are averaged over about 0.1 eV.", "A label such as Nb1 counts that element's sites, in the structure's order.", "Our list of phases has no other structure of this formula, so none was compared."], "values": {"formation_energy_eV_per_atom": -0.46, "energy_above_hull_meV_per_atom": 52, "cohesive_energy_eV_per_atom": 6.33, "band_gap_eV": 0.0, "states_at_fermi_level_per_eV_per_atom": 0.35, "unenhanced_sommerfeld_coefficient_mJ_per_K2_per_mol_of_atoms": 0.82, "density_g_per_cm3": 9.59, "volume_Å3_per_atom": 15.46, "magnetic_order": "none", "formation_energy_with_spin_orbit_eV_per_atom": -0.466, "band_gap_with_spin_orbit_eV": 0.0, "states_at_fermi_level_with_spin_orbit_per_eV_per_atom": 0.36, "dimensions_of_bonding": 3, "is_polar": false, "nearest_neighbours_Å": {"Nb–C": 2.19, "Nb–Au": 2.89, "Nb–Sb": 2.89}, "neighbours": {"Nb1": "3 C at 2.22 Å, 3 Sb at 2.89 Å and 9 Nb (3 at 2.95 and 6 at 3.28 Å)", "Nb2": "3 C at 2.19 Å, 3 Au at 2.89 Å and 9 Nb (3 at 2.95 and 6 at 3.28 Å)", "Au": "6 Nb at 2.89 Å and 6 Au at 3.28 Å [anticuboctahedron]", "C": "6 Nb (3 at 2.19 and 3 at 2.22 Å) [CNb₆ octahedron, angles 84 to 97°]", "Sb": "6 Nb at 2.89 Å and 6 Sb at 3.28 Å [anticuboctahedron]"}, "lowest_mixture_of_other_formulas": [{"formula": "Nb6C5", "space_group": "P3_112", "share_of_atoms": 0.55, "formation_energy_eV_per_atom": -0.702, "structure_is_by_analogy": true}, {"formula": "Nb5Sb4", "space_group": "I4/m", "share_of_atoms": 0.225, "formation_energy_eV_per_atom": -0.367, "structure_is_from": "the Materials Project"}, {"formula": "NbAu2", "space_group": "P6/mmm", "share_of_atoms": 0.188, "formation_energy_eV_per_atom": -0.168, "structure_is_from": "the Materials Project"}, {"formula": "NbSb2", "space_group": "C2/m", "share_of_atoms": 0.037, "formation_energy_eV_per_atom": -0.319, "structure_is_from": "the Materials Project"}], "energy_above_that_mixture_meV_per_atom": 52}, "structure": {"cell": {"a": 3.281, "c": 13.266}, "sites": [["Nb", "2g", 0, 0, 0.3353], ["Nb", "2h", "1/3", "2/3", 0.1648], ["Au", "1a", 0, 0, 0], ["C", "2i", "2/3", "1/3", 0.2481], ["Sb", "1d", "1/3", "2/3", 0.5]], "relaxed_in": "r²SCAN", "before_relaxation": {"source": "a calculated one from the Open Quantum Materials Database", "space_group": "P-6m2", "cell": {"a": 3.282, "c": 13.467}, "sites": [["Nb", "2g", 0, 0, 0.3357], ["Nb", "2h", "1/3", "2/3", 0.1656], ["Au", "1a", 0, 0, 0], ["C", "2i", "2/3", "1/3", 0.2487], ["Sb", "1d", "1/3", "2/3", 0.5]]}}, "notes_on_the_results": {"notes": ["Through its 3 C, each Nb shares edges with 3 Nb, and corners with 9 Nb (Nb–C–Nb 95 to 179°). That count leaves out Au and Sb.", "The formation energy is relative to bcc Nb, fcc Au, graphite and rhombohedral Sb.", "No lower state came from starting with parallel spins."]}, "run_times": {"relaxation_and_ground_state": ["The learned potential PET-MAD, first guess at the structure, which DFT may not use (8 atoms): 16 s on 4 vCPUs (AMD EPYC).", "r²SCAN single point, 5 runs (8 atoms): from 7 s (363 k-points, light settings) to 16 s (363 k-points, spin-polarised, light settings) on 4 vCPUs (AMD EPYC), summing to 58 s.", "r²SCAN relaxation (8 atoms, 432 k-points, 6 steps): 16 s on 4 vCPUs (AMD EPYC).", "r²SCAN relaxation (8 atoms, 900 k-points, 5 steps): 13 s on 16 vCPUs (AMD EPYC).", "r²SCAN single point with band energies (8 atoms, 432 k-points, bands at 150 k-points): 21 s on 4 vCPUs (AMD EPYC).", "r²SCAN single point with density of states (8 atoms, 243 k-points, 1,944-point k-mesh for the density of states): 20 s on 4 vCPUs (AMD EPYC).", "r²SCAN+SOC single point with density of states (8 atoms, 243 k-points, 1,944-point k-mesh for the density of states): 22 s on 16 vCPUs (AMD EPYC).", "Together these used 18 vCPU-minutes."]}}